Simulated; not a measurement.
{"formula": "CaBi2ZrO6", "space_group": "R3", "property": "Seebeck coefficient against doping and temperature", "of": {"carriers": "electrons"}, "method": {"name": "Boltzmann equation at a constant relaxation time, on r²SCAN's bands with spin–orbit coupling", "program": "The DFT code and BoltzTraP2 26.3.1", "known_error": "In our only tests with gaps over 1 eV in r²SCAN, on three oxides and TiCoSb, whose gaps reach 2.2 eV, it fell short of all 14 measured coefficients, typically by a third."}, "notes": ["BoltzTraP2 interpolated the bands from 206 k-points that symmetry leaves distinct, and misses further points near the edges by about 1 meV.", "Each mass is that of one parabolic band with as many electrons and the same conductivity or Seebeck coefficient.", "The values without an axis are for grains of all orientations side by side.", "While one sign of carrier conducts, the coefficient depends on how the relaxation time changes with energy, and not on its length. The second set of values has scattering in proportion to the density of states, which in doped crystals missed measurements by more, nearly always falling short, and sometimes had the wrong sign.", "The highest power factor is sought among the dopings of 10¹⁷ to 10²¹ per cm³ that give the coefficient the carriers' own sign, and leave the Fermi level within 0.5 eV of the gap.", "Doping only moves the Fermi level in the static crystal's bands, which is crude at 10²¹ per cm³. Phonon drag and polarons are left out, and whether the crystal can be so doped or so heated isn't calculated.", "The remaining notes are on the crystal's structure and ground state.", "With spin–orbit coupling a gap in r²SCAN is usually too narrow, so it needn't be nearer the real one than the gap without."], "values": {"net_doping_per_cm3": [1e+18, 1e+19, 1e+20, 1e+21], "seebeck_coefficient_microvolt_per_K": {"300 K": [-583, -385, -194, -53], "600 K": [-667, -469, -274, -99], "900 K": [-716, -518, -321, -135]}, "seebeck_coefficient_with_scattering_by_density_of_states_microvolt_per_K": {"300 K": [-530, -333, -145, -2], "600 K": [-610, -411, -216, -40], "900 K": [-660, -461, -264, -80]}, "seebeck_coefficient_by_axis_microvolt_per_K": {"a": {"300 K": [-585, -388, -196, -57], "600 K": [-672, -473, -278, -106], "900 K": [-722, -523, -326, -141]}, "c": {"300 K": [-577, -379, -189, -43], "600 K": [-657, -458, -262, -82], "900 K": [-701, -503, -305, -116]}}, "conductivity_over_relaxation_time_1e18_per_ohm_m_s": {"300 K": [0.027, 0.27, 2.6, 18], "600 K": [0.021, 0.21, 2.0, 15], "900 K": [0.016, 0.15, 1.5, 12]}, "conductivity_over_relaxation_time_by_axis_1e18_per_ohm_m_s": {"a": {"300 K": [0.028, 0.28, 2.8, 19], "600 K": [0.022, 0.22, 2.2, 16], "900 K": [0.017, 0.17, 1.7, 13]}, "c": {"300 K": [0.025, 0.25, 2.3, 15], "600 K": [0.018, 0.18, 1.7, 12], "900 K": [0.013, 0.13, 1.2, 8.9]}}, "fermi_level_above_the_conduction_band_bottom_eV": {"300 K": [-0.11, -0.05, 0.02, 0.15], "600 K": [-0.29, -0.17, -0.04, 0.12], "900 K": [-0.49, -0.31, -0.13, 0.08]}, "conductivity_mass_in_electron_masses": {"300 K": [1.0, 1.0, 1.1, 1.6], "600 K": [1.4, 1.4, 1.4, 1.9], "900 K": [1.8, 1.8, 1.9, 2.4]}, "seebeck_mass_in_electron_masses": {"300 K": [2.0, 2.0, 2.0, 1.8], "600 K": [1.9, 1.9, 1.9, 1.8], "900 K": [1.9, 1.9, 1.9, 1.8]}, "highest_power_factor_over_relaxation_time_1e10_W_per_m_K2_s": {"300 K": 10, "600 K": 19, "900 K": 24}, "doping_at_that_power_factor_per_cm3": {"300 K": 2e+20, "600 K": 3e+20, "900 K": 5e+20}, "seebeck_coefficient_at_that_power_factor_microvolt_per_K": {"300 K": -157, "600 K": -175, "900 K": -185}, "gap_of_these_bands_eV": 3.04}, "structure": {"cell": {"a": 5.932, "c": 14.879}, "sites": [["Ca", "3a", 0, 0, 0], ["Bi", "3a", 0, 0, 0.2172], ["Bi", "3a", 0, 0, 0.714], ["Zr", "3a", 0, 0, 0.5042], ["O", "9b", 0.0148, 0.4199, 0.7804], ["O", "9b", 0.0271, 0.7503, 0.6087]], "relaxed_in": "r²SCAN", "starting_structure": "a calculated one from the Alexandria database"}, "ground_state": {"method": "r²SCAN", "program": "dft", "energy_above_hull_meV_per_atom": 46, "magnetic_order": "none"}, "notes_on_the_results": {"notes": ["The bands have a gap of 3.04 eV, against a gap of 3.61 eV without spin–orbit coupling.", "Within 0.3 eV of their bottom, the conduction bands have minima at a point near k = (0.15, 0.38, 1.07) (6 valleys, in one spin–orbit branch). Here k is in the reciprocal axes of the conventional cell. Valleys with a barrier of under 15 meV between them count as one. Where the coupling parts the spins, a valley that is named for a point may lie beside it.", "The remaining notes are on the crystal's structure and ground state.", "Without spin–orbit coupling, a wide gap in r²SCAN of an oxide of Bi is typically within about 10% of the measured edge of absorption."]}, "run_times": {"this_property": ["r²SCAN+SOC single point with band energies, 3 runs (10 atoms, 4×4×4 k-mesh): from 9 s (bands at 7 k-points) to 40 s (bands at 183 k-points) on 16 vCPUs, summing to 61 s.", "BoltzTraP2, band interpolation and Boltzmann transport (10 atoms, 12 bands, 206 irreducible k-points): 6 s on 4 vCPUs (AMD EPYC).", "BoltzTraP2, band interpolation and search for valleys (10 atoms, 12 bands, 206 irreducible k-points): 3 s on 4 vCPUs (AMD EPYC).", "Together these used 17 vCPU-minutes."]}}